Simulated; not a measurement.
{"formula": "Co2RuIr9", "space_group": "P4/mmm", "property": "altermagnetism and spin splitting", "method": {"name": "r²SCAN", "program": "dft", "known_error": "Its classing of a given order agreed with a second analysis for all 137 antiferromagnets in our tests, so it is as sure as the calculated order and structure."}, "notes": ["The values leave out spin–orbit coupling.", "The remaining notes are on the crystal's structure and ground state.", "r²SCAN puts the magnetic metals Cr, Fe and Co too low in energy beside many of their compounds, so one that has been made can seem unstable, most of all where that element is among its competing phases.", "r²SCAN can give a metal moments that are too large, or that the real one lacks, and can choose the wrong order."], "values": {"is_altermagnet": false, "largest_spin_moment_within_a_sphere_μB": 2.05}, "structure": {"cell": {"a": 3.798, "c": 11.404}, "sites": [["Co", "2g", 0, 0, 0.3383], ["Ru", "1a", 0, 0, 0], ["Ir", "1c", 0.5, 0.5, 0], ["Ir", "2e", 0, 0.5, 0.5], ["Ir", "2h", 0.5, 0.5, 0.3334], ["Ir", "4i", 0, 0.5, 0.1673]], "relaxed_in": "r²SCAN", "starting_structure": "a calculated one from the Alexandria database"}, "ground_state": {"method": "r²SCAN", "program": "dft", "energy_above_hull_meV_per_atom": 26, "magnetic_order": "antiferromagnetic"}, "notes_on_the_results": {"notes": ["In the calculated order, spins are opposed in all of the Co–Co pairs at 3.69 Å and in half at 3.80 Å. The real crystal's pattern can be another.", "It isn't an altermagnet, since a translation takes one spin's atoms to the other's, which makes the two spins' bands the same at every k-point. None of the orders that were searched is one."]}}